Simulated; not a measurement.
{"formula": "W3Ir2N", "space_group": "P4_132", "property": "electric field gradients and quadrupole couplings", "method": {"name": "r²SCAN", "program": "dft", "known_error": "These runs use's own PAW data, which differ from the ground state's."}, "notes": ["The gradients are for atoms at rest. Vzz is the tensor's principal value of largest size. A coupling is the size of eQVzz/h, for the isotope's tabulated quadrupole moment Q (Stone, IAEA, INDC(NDS)-0833, 2021).", "Spin–orbit coupling is left out, which can move the gradients at and beside W and Ir. In our tests it moved some heavy elements' by next to nothing, and Bi's in Bi₂Se₃ by over half.", "We haven't compared a gradient at W with measurement, so the known error doesn't cover it."], "caution": "Some of these results are doubtful; see the notes after them.", "structure": {"cell": {"a": 6.829}, "sites": [["W", "12d", 0.125, 0.1994, 0.4494], ["Ir", "8c", 0.056, 0.056, 0.056], ["N", "4a", 0.375, 0.375, 0.375]], "relaxed_in": "r²SCAN", "starting_structure": "a guess, made by putting other elements into a known structure and scaling its cell"}, "values": {"sites": {"W": {"Vzz_1e21_V_per_m2": -7.52, "asymmetry": 0.9}, "Ir": {"Vzz_1e21_V_per_m2": 3.64, "asymmetry": 0.0, "Vzz_axis": "along ⟨111⟩", "isotope": "191Ir", "quadrupole_coupling_size_MHz": 71.8, "highest_NQR_line_MHz": 35.9}, "N": {"Vzz_1e21_V_per_m2": 1.46, "asymmetry": 0.0, "isotope": "14N", "quadrupole_coupling_size_MHz": 0.72, "highest_NQR_line_MHz": 0.54}}}, "ground_state": {"method": "r²SCAN", "program": "dft", "energy_above_hull_meV_per_atom": 119, "magnetic_order": "none"}, "notes_on_the_results": {"notes": ["Among the atoms of Ir, Vzz lies along 4 different directions.", "By Löwdin's projections in the DFT code, Ir's d orbitals hold 7.86 electrons, and dxy + dx²−y² − (dxz + dyz)/2 − dz² is −0.02, with z along the axis of Vzz. These counts move charge from anions to cations, so they compare only between sites with like neighbours, and to about 0.03 electron. A positive imbalance makes Vzz more positive, but uneven p orbitals, which aren't counted, often outweigh it.", "The gradient at Ir is less sure than the known error says.", "At W and N, a coarser mesh of k-points may change the gradient by up to a quarter, or by 0.04 × 10²¹ V/m² where it is small.", "Where the asymmetry is near 1, Vzz's sign and axis say little."]}, "run_times": {"this_property": ["r²SCAN single point with electric field gradients (24 atoms, 686 k-points): 3.9 min on 4 vCPUs (Intel Xeon).", "r²SCAN single point with electric field gradients on a coarser k-mesh as a check (24 atoms, 250 k-points): 1.8 min on 4 vCPUs (Intel Xeon).", "r²SCAN single point (24 atoms, 250 k-points): 96 s on 4 vCPUs (Intel Xeon).", "Together these used 29 vCPU-minutes."]}}